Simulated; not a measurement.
{"formula": "BaSr2Mn2Si4O14", "space_group": "C2", "property": "lattice thermal conductivity", "of": {"temperature_K": 300}, "method": {"name": "the phonons' Boltzmann equation with three-phonon, four-phonon and isotope scattering but none by spins, and wave-like tunnelling between branches, on forces from r²SCAN+U", "program": "The DFT code, phono3py 4.13 and FourPhonon 1.3, with our own scripts for the force constants", "known_error": "In our test of r²SCAN near 300 K on 44 crystals that are bonded in three dimensions, it lay typically 13% above single crystals' measured values and 50% above polycrystals', and one in ten was off by a factor of 2. None of those was a metal or a magnet, or held hydrogen."}, "notes": ["The conductivity is a mean over directions, for the perfect lattice as it is at 0 K, whether or not that survives to this temperature.", "The force constants were fitted to the forces in 142 randomly displaced supercells, with Born charges found by perturbation theory with PBEsol+U, on the crystal as relaxed in that, with a U of 3.9 eV on Mn.", "The forces are those of the ferromagnetic state that was calculated, at 0 K. Heat that the spins carry is left out, and so is their scattering of phonons. That scattering would lower the lattice's part, above all where the spins are disordered. In our test at 300 K, MnF₂, MnO and MnTe, and NiO and Fe₂O₃ with a U, came out at 0.7 to 1.4 times their measured conductivities, but Cr₂O₃ at 3.4 times.", "The strongest bonds set the cubic forces' share, which says little of a loosely held atom.", "The carriers' medians are weighted by the heat that each mode carries, and that of the free path needn't be the product of the other two. These medians follow whichever modes still carry the heat, so more scattering can raise them.", "Branches are counted from the lowest at each wavevector.", "The phonons' mesh has 270 wavevectors, and a listed mode's share of the heat is that of all its equivalent wavevectors together. The modes nearest Γ also stand for the longer waves that the mesh misses, so their shares, and those of the lowest frequencies, depend on the mesh.", "Tunnelling between branches is in the conductivity, and is left out of the shares of the heat and of the medians.", "The grains' walls are taken to scatter every phonon. The values by axis within one grain have the bulk crystal's tunnelling.", "An element's sites are numbered in the order in which the structure lists them.", "The heat capacity and the diffusivity too are the vibrations' alone.", "Wavevectors q are in the reciprocal axes of the conventional cell.", "The remaining notes are on the crystal's structure and ground state.", "In our tests on oxides, the gap in r²SCAN with a U missed measured ones by 0.5 eV on average, and was about as often too wide as too narrow.", "r²SCAN+U can choose the wrong magnetic order, or give one to a crystal that really has none."], "caution": "The crystal's structure or ground state is in some doubt; see the notes after the results.", "values": {"conductivity_W_per_m_K": 3.2, "conductivity_by_axis_W_per_m_K": {"a": 2.8, "b": 3.0, "c": 3.8}, "isotopically_pure_conductivity_W_per_m_K": 3.2, "conductivity_in_100_nm_grains_W_per_m_K": 2.3, "conductivity_by_axis_within_one_100_nm_grain_W_per_m_K": {"a": 2.0, "b": 2.2, "c": 2.6}, "frequency_below_which_heat_is_carried_in_100_nm_grains_cm-1": {"50%": 65, "90%": 256}, "percent_of_heat_by_the_lowest_three_branches_in_100_nm_grains": 70, "lattice_thermal_diffusivity_mm2_per_s": 1.4, "isochoric_heat_capacity_MJ_per_m3_K": 2.25, "heat_carriers": {"median_free_path_nm": 39, "median_speed_km_per_s": 3.2, "median_lifetime_ps": 10, "percent_of_heat_capacity_that_carries_half_the_heat": 0.46}, "frequency_below_which_heat_is_carried_cm-1": {"50%": 58, "90%": 172}, "percent_of_heat_by_frequency_cm-1": {"0 to 50": 41, "50 to 100": 41, "100 to 150": 7, "150 to 200": 3, "200 to 250": 2, "250 to 300": 1, "300 to 350": 1, "over 350": 4}, "percent_of_heat_by_branch": {"1": 21, "2": 31, "3": 27, "4": 1, "5": 1, "6": 1, "7 to 69": 17}, "modes_that_carry_the_most_heat": [{"branch": 3, "at": "q = (0, 0, 1/9)", "equivalent_wavevectors": 2, "frequency_cm-1": 45, "speed_km_per_s": 6.0, "lifetime_ps": 30, "percent_of_heat": 6.6}, {"branch": 3, "at": "q = (0, 1/5, 0)", "equivalent_wavevectors": 2, "frequency_cm-1": 58, "speed_km_per_s": 6.1, "lifetime_ps": 17, "percent_of_heat": 5.0}, {"branch": 3, "at": "q = (1/3, 0, 0)", "equivalent_wavevectors": 2, "frequency_cm-1": 47, "speed_km_per_s": 5.9, "lifetime_ps": 19, "percent_of_heat": 4.3}, {"branch": 2, "at": "q = (0, 1/5, 1/9)", "equivalent_wavevectors": 4, "frequency_cm-1": 42, "speed_km_per_s": 3.4, "lifetime_ps": 25, "percent_of_heat": 3.6}, {"branch": 3, "at": "q = (0, 1/5, 1/9)", "equivalent_wavevectors": 4, "frequency_cm-1": 70, "speed_km_per_s": 5.3, "lifetime_ps": 10, "percent_of_heat": 3.4}, {"branch": 2, "at": "q = (1/3, 0, −1/9)", "equivalent_wavevectors": 2, "frequency_cm-1": 36, "speed_km_per_s": 3.2, "lifetime_ps": 41, "percent_of_heat": 2.5}, {"branch": 2, "at": "q = (0, 0, 1/9)", "equivalent_wavevectors": 2, "frequency_cm-1": 28, "speed_km_per_s": 3.6, "lifetime_ps": 31, "percent_of_heat": 2.4}, {"branch": 2, "at": "q = (1/3, 0, 1/9)", "equivalent_wavevectors": 2, "frequency_cm-1": 38, "speed_km_per_s": 3.4, "lifetime_ps": 37, "percent_of_heat": 2.4}], "heat_capacity_weighted_anharmonic_linewidth_percent_of_frequency": 1.8, "cubic_forces_at_classical_thermal_displacements_percent_of_harmonic": 14, "four_phonon_percent_of_heat_carrying_phonons_scattering": 6, "tunnelling_percent_of_conductivity": 12}, "structure": {"cell": {"a": 14.665, "b": 7.789, "c": 5.165, "beta": 93.33}, "sites": [["Ba", "2a", 0, 0.0032, 0], ["Sr", "4c", 0.2039, 0.3246, 0.9814], ["Mn", "2a", 0, 0.53, 0], ["Mn", "2b", 0, 0.3366, 0.5], ["Si", "4c", 0.1309, 0.6532, 0.462], ["Si", "4c", 0.1742, 0.0303, 0.5141], ["O", "4c", 0.0599, 0.3533, 0.1929], ["O", "4c", 0.0621, 0.7055, 0.221], ["O", "4c", 0.0966, 0.146, 0.6347], ["O", "4c", 0.099, 0.5141, 0.6688], ["O", "4c", 0.1623, 0.8306, 0.6236], ["O", "4c", 0.184, 0.0348, 0.2088], ["O", "4c", 0.2272, 0.5886, 0.3301]], "relaxed_in": "r²SCAN+U (U = 1.7 eV on Mn)", "starting_structure": "a measured one from the Crystallography Open Database"}, "ground_state": {"method": "r²SCAN+U", "program": "dft", "energy_above_hull_meV_per_atom": 0, "magnetic_order": "ferromagnetic", "kind_of_order_is_decided_in_this_method": false}, "notes_on_the_results": {"notes": ["The conductivity would be 5% higher without four-phonon scattering, and unchanged in the relaxation-time approximation.", "Our own correction for the longest sound waves, which phono3py's mesh samples poorly, gives 18% of the conductivity.", "Tunnelling isn't calculated again for the mean values without four-phonon scattering, with one isotope of each element and in grains, but is held at 0.40 W/(m K).", "By the fitted force constants, the lowest optical mode at Γ is 86 cm⁻¹, with 60% of its kinetic energy on Ba and 26% on O (11% on O5); and the lowest mode of the waves that double the cell, at the zone-boundary point q = (1, 0, 0), is 40 cm⁻¹, moving the atoms mostly along b, with 40% of its kinetic energy on O, 32% on Sr and 20% on Si (12% on Si2).", "A separate calculation of its harmonic spectrum, by frozen waves, found no imaginary mode at its own wavevectors.", "The remaining notes are on the crystal's structure and ground state.", "The magnetic order is undecided, since the lowest states are too close to rank with confidence."]}, "run_times": {"this_property": ["Drawing of randomly displaced supercells: 4 s on 4 vCPUs (AMD EPYC).", "r²SCAN+U single point, 146 runs (spin-polarised): from 15 s (69 atoms, 4 k-points) to 67 s (115 atoms, 2×2×2 k-mesh) on 16 vCPUs (AMD EPYC), summing to 79 min.", "PBEsol+U single point, 4 runs (23 atoms, spin-polarised): from 17 s (24 k-points, light settings) to 26 s (36 k-points) on 4 vCPUs (AMD EPYC), summing to 85 s.", "PBEsol+U single point (23 atoms, 147 k-points, spin-polarised): 29 s on 16 vCPUs (AMD EPYC).", "PBEsol+U search for the lowest filling of the orbitals, 2 runs (23 atoms, 9 k-points, spin-polarised, light settings): 12 to 16 s each on 4 vCPUs (AMD EPYC).", "PBEsol+U relaxation (23 atoms, 36 k-points, spin-polarised, 6 steps): 22 s on 16 vCPUs (AMD EPYC).", "PBEsol+U single point with band energies, 3 runs (23 atoms, 147 k-points, spin-polarised): from 29 s (bands at 15 k-points) to 47 s (bands at 79 k-points) on 16 vCPUs (AMD EPYC), summing to 1.8 min.", "PBEsol+U DFPT permittivity and Born charges with their ground state (23 atoms, 60 k-points, 72-point k-mesh for the field's response in a reduced basis, spin-polarised): 4.3 min on 16 vCPUs (AMD EPYC).", "phono3py and FourPhonon, phonon Boltzmann transport with three-phonon scattering and randomly sampled four-phonon processes, after a fit of force constants to given forces (23 atoms, 270 three-phonon q-points): 12 min on 16 vCPUs (AMD EPYC).", "Together these used 26 vCPU-hours."]}}